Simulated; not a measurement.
{"formula": "LaRhZnGe2", "space_group": "I-4m2", "property": "orbital make-up of the electronic states", "method": {"name": "r²SCAN, with Löwdin's projections of the states", "program": "our DFT code", "known_error": "In our tests on 61 crystals, our DFT code and VASP agreed within 0.05 eV on a centre and 1 point on a share nine times in ten, but another choice of orbitals often changes a share by 10 to 60% of itself, and typically moves a centre by 0.1 eV, or by 0.3 for an early metal's d and 0.7 for a metal's p."}, "notes": ["Our DFT code projects the states on free atoms' orbitals, made orthogonal by Löwdin's method, and our own script averages over energy, so counts and shares are approximate.", "A shell's centre is the mean energy of the middle 80% of its filled states, over all its element's atoms, and its marks are the means around their 10% and 90% points. Its count includes its share of the bonds, so a formally empty shell has one too.", "In our tests against measurement (in arXiv:1505.05245 and arXiv:2007.11150), r²SCAN put the d states of Zn and Cd 1.6 to 3.2 eV too high.", "Energies are from the Fermi level, and states are counted down to −12 eV, or −17 for La 5d, Zn 3d, Ge 4s and Ge 4p. A shell may have gaps between its marks, so its centre is a mean and needn't be a level. Weight in a distant band can pull a mark far out, and the centre too.", "Densities of states are of both spins, and are converged to about 5%, except beside narrow peaks and in dips. Those at the Fermi level are averaged over about 0.1 eV, so beside a steep edge they take in its tail.", "The rest of the states lies in shells that aren't named, such as most elements' outer s, or in no orbital, as between the atoms. Most metals' empty p shells aren't projected on, so their neighbours' counts and shares take in part of that weight.", "The d shell of La is wide enough to take in part of the neighbours' states, so its weight in the filled states and at the Fermi level can be too high.", "The f shell of La is empty in the free atom, so its count is mixed in from other states, and its weight in the filled states and at the Fermi level depends much on the projection."], "values": {"filled_shells": {"La 5d": {"electrons_per_atom": 2.2, "centre_eV": -2.5, "lower_mark_eV": -8.3, "upper_mark_eV": -0.3}, "La 4f": {"electrons_per_atom": 0.2, "centre_eV": -1.79, "lower_mark_eV": -5.6, "upper_mark_eV": -0.2}, "Rh 4d": {"electrons_per_atom": 8.5, "centre_eV": -2.28, "lower_mark_eV": -4.1, "upper_mark_eV": -0.6}, "Zn 3d": {"electrons_per_atom": 9.9, "centre_eV": -7.6, "lower_mark_eV": -7.9, "upper_mark_eV": -7.2}, "Ge 4s": {"electrons_per_atom": 1.4, "centre_eV": -9.0, "lower_mark_eV": -10.4, "upper_mark_eV": -4.1}, "Ge 4p": {"electrons_per_atom": 3.1, "centre_eV": -3.14, "lower_mark_eV": -6.7, "upper_mark_eV": -0.7}}, "states_at_the_fermi_level_per_eV_per_atom": 0.46, "mean_states_per_eV_per_atom_in_ranges_from_the_fermi_level": {"−1.5 to 0 eV": 0.73, "−0.3 to 0 eV": 0.67, "0 to 0.3 eV": 0.35, "0 to 1.5 eV": 0.31}, "shares_at_the_fermi_level_percent": {"Rh 4d": 30, "Ge 4p": 27, "La 5d": 27, "La 4f": 4, "Ge 4s": 3, "Zn 3d": 1, "the rest": 7}, "states_at_the_fermi_level_per_eV_per_atom_of_its_element": {"La 5d": 0.62, "La 4f": 0.085, "Rh 4d": 0.69, "Zn 3d": 0.019, "Ge 4s": 0.038, "Ge 4p": 0.31}}, "structure": {"cell": {"a": 4.21, "c": 10.697}, "sites": [["La", "2a", 0, 0, 0], ["Rh", "2c", 0, 0.5, 0.25], ["Zn", "2d", 0, 0.5, 0.75], ["Ge", "4e", 0, 0, 0.3787]], "relaxed_in": "r²SCAN", "starting_structure": "a calculated one from the Alexandria database"}, "ground_state": {"method": "r²SCAN", "program": "our DFT code", "energy_above_hull_meV_per_atom": 38, "magnetic_order": "none"}, "notes_on_the_results": {"notes": ["Within 1.5 eV of the Fermi level the density of states, per eV and atom and averaged over about 0.1 eV, is highest (1.04) at −0.95 eV. It stays above half of that from −1.58 to −0.08 eV, which reaches beyond those 1.5 eV. Within 1.5 eV of the Fermi level it is lowest (0.19) at +0.90 eV."]}, "run_times": {"this_property": ["Our DFT code, r²SCAN single point with density of states (5 atoms, 9×9×9 k-mesh, 17×17×17 k-mesh for the density of states): 67 s on 4 vCPUs (AMD EPYC)."]}}